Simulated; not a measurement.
{"formula": "YSc2Zr", "space_group": "C2/m", "property": "magnetic ground state among collinear orders", "method": {"name": "r²SCAN", "program": "dft", "known_error": "On metals with no moment on V to Ni or in an f shell in our tests, it told rightly whether a magnet has a net moment or is an antiferromagnet in 4 of 7, gave moments to 7 of 18 that have no magnetic order, and made weak magnets' moments several times too large. Its competing phases and elements may have used any of our builds. Put on one zero, their energies agreed within 0.13 meV per atom in nine of ten, but about one magnetic run in fifty ended in another state."}, "notes": ["The moments are spins alone, and a site's is that within a sphere whose radius is about 0.4 of its atom's shortest bond.", "A label such as Sc1 counts that element's sites, in the structure's order."], "caution": "Some of these results are doubtful; see the notes after them.", "values": {"magnetic_order": "antiferromagnetic", "kind_of_order_is_decided_in_this_method": false, "net_moment_μB_per_formula_unit": 0.0, "site_moments_μB": {"Y": [0.19, -0.19], "Sc1": [0.16, -0.16], "Sc2": [0.16, -0.16], "Zr": [0.04, -0.04]}, "list_of_orders": [{"order": "weak moments (no moment on Y and 0.1 μB on Sc)", "energy_meV_per_magnetic_atom": -1.1}, {"order": "the ground state's order (spins opposed in all of the Sc1–Y pairs at 3.43 Å, none at 3.47 Å and all of the Y–Y pairs at 3.66 Å)", "energy_meV_per_magnetic_atom": -0.1}, {"order": "parallel spins (0.2 μB on only half of the Sc)", "energy_meV_per_magnetic_atom": 0}]}, "structure": {"cell": {"a": 15.39, "b": 3.333, "c": 8.355, "beta": 95.94}, "sites": [["Y", "4i", 0.1439, 0, 0.4369], ["Sc", "4i", 0.2339, 0, 0.8313], ["Sc", "4i", 0.458, 0, 0.2628], ["Zr", "4i", 0.0896, 0, 0.0618]], "relaxed_in": "r²SCAN", "starting_structure": "a calculated one from the Alexandria database"}, "ground_state": {"method": "r²SCAN", "program": "dft", "energy_above_hull_meV_per_atom": 62}, "notes_on_the_results": {"notes": ["By their coarse meshes of k-points, the list's energies can be several meV off.", "The magnetic order is undecided, since the lowest states are too close to rank with confidence. One of them has a net moment of 0.8 μB per formula unit, and the values are for another. Spins are parallel out to 3.41 Å, and opposed in all of the Sc1–Y pairs at 3.44 Å and in none at 3.49 Å. DFT often gives a metal weak moments that the real one lacks, so this one's may not be real.", "This is the lowest state found from 27 collinear starts. The list's distances and energies, per Y or Sc atom, are from rougher runs with fewer k-points, on the structure relaxed from parallel spins. With the two compared states relaxed and with the full k-points, this state lies 1.7 meV per Y or Sc atom below parallel spins. The list leaves out further states, from +0.8 up."]}}